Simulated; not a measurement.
{"formula": "BiGa2IrO8", "space_group": "Cmmm", "property": "Bader charges", "method": {"name": "r²SCAN, with Bader's analysis of the density", "program": "our DFT code", "known_error": "In our tests on over 100 crystals, our DFT code's and VASP's mean charges of an element differed by 0.01 e in the median, and by about 0.3 e at most, in perchlorates, where our DFT code's match a calculation with all the electrons."}, "notes": ["Sites are numbered by element in the order of the structure's list, and are given only where an element's atoms differ by 0.05 e or more.", "A Bader charge is not an oxidation state: in a salt it's usually smaller, and in an alloy it also counts how the atoms share the space.", "Our own script averages the atoms' charges, and gives any maximum of the density on a bond between two like atoms of a non-metal or metalloid to those atoms.", "The values leave out spin–orbit coupling.", "The remaining notes are on the crystal's structure and ground state.", "The magnetic orders were compared without spin–orbit coupling, which is strong on Ir, and can change which is lowest.", "r²SCAN can choose the wrong magnetic order, or give one to a crystal that really has none."], "caution": "The crystal's structure or ground state is in some doubt; see the notes after the results.", "values": {"mean_charges_e": {"Bi": 2.59, "Ga": 2.04, "Ir": 2.16, "O": -1.1}, "charges_of_unlike_sites_e": {"O1": -1.21, "O2": -1.08, "O3": -1.06}, "mean_basin_volumes_Å3": {"Bi": 12.7, "Ga": 7.2, "Ir": 11.0, "O": 11.9}}, "structure": {"cell": {"a": 6.463, "b": 6.55, "c": 6.286}, "sites": [["Bi", "2a", 0, 0, 0], ["Ga", "4l", 0, 0.5, 0.2556], ["Ir", "2d", 0, 0, 0.5], ["O", "4g", 0.3195, 0, 0], ["O", "4h", 0.2997, 0, 0.5], ["O", "8n", 0, 0.1985, 0.2683]], "relaxed_in": "r²SCAN", "starting_structure": "a calculated one from the Alexandria database"}, "ground_state": {"method": "r²SCAN", "program": "our DFT code", "energy_above_hull_meV_per_atom": 35, "magnetic_order": "antiferromagnetic"}, "notes_on_the_results": {"notes": ["The remaining notes are on the crystal's structure and ground state.", "Without a U, the gap in r²SCAN of a compound with moments on an open d shell can be several times too narrow."]}, "run_times": {"this_property": ["Our DFT code, r²SCAN single point with Bader charges (24 atoms, 128 k-points, spin-polarised): 21 s on 16 vCPUs (AMD EPYC)."]}}